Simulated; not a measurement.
{"formula": "TlAg2RhF8", "space_group": "P2/m", "property": "band gap", "method": {"name": "HSE06, without phonons or spin–orbit coupling, but for the values that name the coupling", "program": "dft", "known_error": "In our tests on 13 compounds of Ru, Rh or Os without moments, to which it gave under 2.3 eV, HSE06's gap was always wider than the measured one, by 0.35 eV on average."}, "notes": ["The change that spin–orbit coupling makes to the gap is from HSE06 made self-consistent with it.", "In our tests on five halides of Tl or Pb, HSE06's gap with the coupling was 0.4 to 1.0 eV narrower than the measured one."], "caution": "The crystal's structure or ground state is in some doubt; see the notes after the results.", "structure": {"cell": {"a": 4.968, "b": 6.758, "c": 5.496, "beta": 92.12}, "sites": [["Tl", "1a", 0, 0, 0], ["Ag", "2l", 0.5, 0.2664, 0.5], ["Rh", "1b", 0, 0.5, 0], ["F", "2m", 0.3349, 0, 0.2477], ["F", "2n", 0.3207, 0.5, 0.222], ["F", "4o", 0.1439, 0.2779, 0.8055]], "relaxed_in": "r²SCAN", "starting_structure": "a calculated one from the Alexandria database"}, "values": {"band_gap_eV": 1.69, "gap_type": "direct", "valence_top_at": "Γ", "conduction_bottom_at": "Γ", "least_direct_gap_eV": 1.69, "band_gap_with_spin_orbit_eV": 1.68, "least_direct_gap_with_spin_orbit_eV": 1.68}, "ground_state": {"method": "r²SCAN", "program": "dft", "energy_above_hull_meV_per_atom": 35, "band_gap_eV": 0.45, "band_gap_with_spin_orbit_eV": 0.45, "magnetic_order": "none"}, "notes_on_the_results": {"notes": ["The coupling changes the ground state's gap by at most a third, and on average narrows its direct gaps by under a third of the least one, so the bands are taken not to be inverted by it.", "The remaining notes are on the crystal's structure and ground state.", "The crystal's relaxation moved far from the starting structure."]}, "run_times": {"this_property": ["HSE06 single point with band energies, 2 runs (12 atoms, bands at 6 k-points): 15 s (60 k-points) and 26 s (90 k-points) on 16 vCPUs.", "HSE06+SOC single point (12 atoms, 60 k-points): 2.4 min on 16 vCPUs (Intel Xeon).", "Together these used 50 vCPU-minutes."]}}